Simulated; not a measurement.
{"formula": "KH", "space_group": "Fm-3m", "property": "effective masses", "method": {"name": "r²SCAN without spin–orbit coupling or phonons, as the bare bands' conductivity masses, averaged over each edge's carriers at 300 K", "program": "The DFT code and BoltzTraP2 26.3.1", "known_error": "In our tests against HSE06 with spin–orbit coupling, r²SCAN's mean masses were 8% off for the electrons of 12 semiconductors and 13% off for the holes of nine, which were mostly too light."}, "notes": ["The distance to the next band is the least at one k-point, among the states within 0.1 eV of the edge.", "The remaining notes are on the crystal's structure and ground state.", "The gap in r²SCAN is typically 20 to 30% too narrow, by our tests."], "caution": "The crystal's structure or ground state is in some doubt; see the notes after the results.", "structure": {"cell": {"a": 5.658}, "sites": [["K", "4a", 0, 0, 0], ["H", "4b", 0.5, 0.5, 0.5]], "relaxed_in": "r²SCAN", "starting_structure": "a measured one from the Crystallography Open Database"}, "values": {"electron_mass_mₑ": 0.53, "electron_density_of_states_mass_mₑ": 1.4, "effective_density_of_conduction_states_at_300_K_per_cm3": 4.3e+19, "conduction_bottom_at": "L", "distance_to_the_next_conduction_band_eV": 3.53, "hole_mass_mₑ": 1.7, "hole_density_of_states_mass_mₑ": 8.2, "effective_density_of_valence_states_at_300_K_per_cm3": 5.8e+20, "valence_top_at": "L", "distance_to_the_next_valence_band_eV": "over 3"}, "ground_state": {"method": "r²SCAN", "program": "dft", "energy_above_hull_meV_per_atom": 0, "magnetic_order": "none"}, "notes_on_the_results": {"notes": ["Holes, whose edge lies at L: 1.68 mₑ in all directions. Their density-of-states mass, with all bands and valleys, is 8.16 mₑ. At the edge's own wavevector, the next band lies 12.77 eV lower. Among the states within 0.1 eV of the edge, that vertical distance falls to about 12.67 eV.", "The remaining notes are on the crystal's structure and ground state.", "Learned potentials relaxed some other structures of this formula and put them higher, and DFT didn't calculate them, so one may still be lower."]}, "run_times": {"this_property": ["r²SCAN single point with band energies, 6 runs (2 atoms, 6×6×6 k-mesh): from 1 s (bands at 47 k-points) to 5 s (bands at 320 k-points) on 4 vCPUs, summing to 14 s.", "BoltzTraP2, band interpolation and Boltzmann transport (2 atoms, 2 bands, 493 irreducible k-points): 45 s on 4 vCPUs (AMD EPYC).", "Together these used 3.9 vCPU-minutes."]}}